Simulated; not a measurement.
{"material": "amorphous SiO₂/largely crystalline HfO₂ with an oxide layer of 75% Te and 25% La", "family": "dipole layers between amorphous silica and largely crystalline hafnia", "design": {"dopant": "Te", "codopant": "La", "share": 25}, "added_cations_1e14_per_cm2": {"La": 1.81, "Te": 5.44}, "method": "Learned potentials made this structure. NEP89 quenched the two films, and PET-MAD relaxed them, and then, with every mass set to 25 u, melted the middle of the stack at 5000 K, held it at 3200 K for 4.5 ps, cooled it to 1400 K in 9 ps and then to 100 K, and relaxed it. r²SCAN at 500 eV (PAW, Γ point, dipole correction) then relaxed it for up to 12 steps, towards 0.12 eV/Å. Atoms tagged 0 stayed where the potentials put them, and those tagged 2 moved as one body. The undoped stacks' and crystalline oxides' values were calculated beforehand in the DFT code, with the same PAW files. A threshold shift is the vacuum step of a blank, which is the same stack with a layer of HfO₂, less this stack's.", "check_against_measurements": "This method missed its check: for six elements, differences between mean shifts were 0.32 V off, where 0.25 was allowed and predicting no change gives 0.44. That supports a large change's direction, and not its size. The other quantities are unchecked. No measured shift was compared for Te.", "limits": "There is no silicon channel, gate metal or fixed charge, and the layer was put at the interface by hand. The potentials have no explicit long-range electrostatics. PET-MAD's energies favour large dipoles more than r²SCAN's do, so it probably exaggerates differences between layers. The slab's free faces can set its gap. The melt's height is fixed by an assumed volume for each oxide, which the added thickness mostly repeats.", "note": "This is one small glass. Its step scatters from glass to glass by 0.6 to 1.2 V, depending on the layer, so only the mean of many is a prediction. A state's shares are as the DFT code divides it among the atoms, and another division would give other shares.", "zero_of_the_shifts": "The blank only adds HfO₂ to HfO₂, which should shift nothing, yet its vacuum step lies 0.26 ± 0.05 V from that of the stack with no layer, for an unknown cause. So the zero of these shifts is unsure by about that much, and those from the blank were mostly more negative than the measured ones.", "threshold_shift_of_all_cells_V": {"mean": -0.716, "standard_error": 0.081, "cells": 128, "mean_from_the_stack_with_no_layer": -0.451}, "r2SCAN": {"vacuum_step_hafnia_less_silica_eV": -0.921, "slab_gap_eV": 3.725, "highest_filled_state_shares": {"O": 0.75, "Si": 0.0, "Hf": 0.01, "Te": 0.23, "La": 0.0}, "lowest_empty_state_shares": {"O": 0.43, "Si": 0.01, "Hf": 0.07, "Te": 0.48, "La": 0.0}, "threshold_shift_V": -1.006, "largest_force_left_eV_per_angstrom": 0.098, "dopants": {"La": {"effective_coordination_number": 5.83, "oxygen_bond_angstrom": 2.429, "share_of_its_oxygens_on_Si": 0.46, "share_of_its_oxygens_on_Hf": 0.62}, "Te": {"effective_coordination_number": 3.3, "oxygen_bond_angstrom": 1.925, "share_of_its_oxygens_on_Si": 0.24, "share_of_its_oxygens_on_Hf": 0.47}}, "Si_O_Si_bridges": 43, "oxygens_on_one_Si": 10, "O_O_bonds": 0}, "structure_from_the_learned_potentials": {"cell_angstrom": [10.5, 10.5, 30.0], "elements": "O O O O Si O O Si Si Si O O Si O O O O Si Si O O O O O Si Si O Si O O O O O Si Si Si O Si Si Si Si O O O O O O Si O O O O O O O O O O Si Si Si O O Si O O Si O O O Si O O O O O Hf O O Hf O O O O Hf O O O O O O O Hf O Hf O Hf O O Hf O O Hf Hf Hf Hf O Hf Hf O O Hf O O Hf O O O O O O Hf Hf O Hf O O O O O Hf Hf Hf O O Hf O Hf O O Hf O O O O O O O O Te O Te O Te O O Te O La O O O La Te Te O O", "tags": "10110100000110001001000101100101011111111000110110010101111011101001000121111222212212211111221112221112111221121212212121112112121222221221122211111111111111111111111", "positions_angstrom": [[2.624, 6.714, 10.222], [8.428, 9.501, 7.436], [1.316, 2.466, 9.575], [1.663, 6.19, 13.107], [6.46, 1.243, 5.959], [9.829, 4.973, 13.281], [7.334, 5.438, 5.676], [0.918, 10.482, 6.474], [5.293, 10.36, 8.204], [8.407, 6.592, 6.135], [3.147, 2.494, 6.042], [4.962, 0.642, 17.121], [6.421, 8.013, 10.939], [2.041, 4.934, 6.013], [6.105, 4.55, 7.926], [6.341, 0.931, 7.552], [5.401, 0.004, 9.808], [0.314, 2.493, 8.286], [7.405, 8.448, 8.131], [2.751, 9.22, 9.593], [0.814, 1.424, 7.196], [8.409, 8.034, 5.304], [5.873, 8.886, 7.743], [4.9, 5.293, 10.106], [0.693, 5.272, 6.88], [6.492, 0.184, 10.996], [6.049, 1.453, 11.916], [3.574, 0.929, 6.088], [9.287, 2.164, 8.679], [5.19, 2.808, 9.854], [3.861, 0.274, 7.563], [4.903, 7.941, 10.414], [2.281, 0.068, 5.575], [1.173, 9.334, 9.247], [3.106, 6.03, 13.757], [0.181, 6.102, 12.424], [5.786, 4.076, 12.177], [1.103, 6.547, 9.704], [8.724, 1.96, 10.198], [0.833, 10.252, 16.011], [3.324, 8.124, 10.682], [7.872, 6.982, 7.627], [10.147, 10.115, 5.525], [5.003, 0.852, 5.289], [6.572, 9.335, 11.893], [0.41, 8.024, 9.82], [0.218, 3.897, 7.545], [6.175, 2.884, 11.161], [2.923, 8.583, 12.149], [9.927, 5.966, 6.109], [1.153, 6.205, 8.108], [6.65, 6.588, 11.681], [7.592, 0.254, 5.299], [3.345, 7.023, 15.016], [3.555, 4.084, 8.053], [7.924, 0.558, 10.333], [4.263, 6.153, 12.626], [7.684, 3.129, 10.627], [0.94, 1.465, 10.816], [6.264, 4.364, 6.294], [5.374, 5.559, 11.633], [0.492, 0.033, 10.091], [0.32, 5.652, 10.829], [4.898, 4.13, 8.967], [9.941, 1.992, 11.291], [6.743, 2.852, 5.845], [3.355, 4.049, 6.427], [2.245, 9.419, 15.674], [0.94, 9.397, 7.677], [4.732, 4.597, 5.739], [8.635, 9.6, 5.826], [7.461, 8.304, 9.741], [4.576, 9.483, 22.895], [0.739, 0.9, 20.441], [8.239, 8.708, 18.646], [3.1, 2.42, 18.867], [4.528, 4.145, 19.105], [7.345, 0.736, 24.655], [2.047, 9.481, 22.689], [0.805, 2.483, 24.277], [7.345, 7.739, 24.667], [8.833, 6.925, 16.628], [7.344, 4.232, 24.661], [4.902, 4.237, 24.704], [9.875, 4.402, 19.459], [4.901, 7.731, 24.706], [4.58, 2.485, 22.89], [6.23, 7.373, 19.683], [8.168, 0.676, 20.811], [8.547, 4.302, 21.098], [3.339, 4.151, 20.982], [2.926, 9.708, 18.761], [6.05, 2.484, 24.284], [9.823, 9.482, 22.898], [10.132, 7.736, 18.184], [6.437, 7.773, 16.052], [4.378, 0.616, 19.091], [4.903, 0.736, 24.706], [7.296, 5.992, 22.706], [6.048, 9.483, 24.287], [8.43, 5.906, 18.943], [2.79, 7.751, 21.01], [7.252, 2.61, 20.502], [0.8, 5.984, 24.28], [1.877, 2.507, 20.539], [1.931, 9.592, 20.495], [3.268, 0.782, 20.989], [3.462, 7.733, 23.175], [6.044, 5.984, 24.287], [5.632, 2.241, 19.44], [0.674, 3.899, 15.776], [8.709, 7.735, 23.188], [0.7, 3.166, 18.538], [7.294, 9.485, 22.702], [7.295, 6.002, 20.682], [4.579, 5.985, 22.887], [10.157, 4.237, 24.708], [6.687, 3.02, 16.608], [2.098, 7.737, 24.653], [3.302, 5.694, 18.953], [9.825, 5.987, 22.894], [2.115, 5.898, 20.497], [7.377, 9.279, 20.43], [7.816, 0.666, 17.254], [3.465, 4.235, 23.172], [6.048, 4.453, 20.462], [8.595, 2.814, 19.077], [2.052, 2.486, 22.689], [0.226, 0.103, 14.583], [2.098, 4.23, 24.646], [7.017, 7.016, 17.86], [3.467, 0.734, 23.172], [8.713, 4.236, 23.187], [10.158, 0.735, 24.706], [9.827, 2.487, 22.894], [0.803, 9.481, 24.279], [0.276, 8.95, 19.611], [8.715, 0.735, 23.184], [2.098, 0.731, 24.643], [1.39, 7.207, 17.097], [2.016, 2.832, 16.975], [2.049, 5.99, 22.693], [10.156, 7.732, 24.711], [7.3, 2.489, 22.7], [0.758, 4.193, 20.9], [8.424, 7.68, 21.172], [7.422, 5.446, 14.73], [5.072, 2.681, 14.695], [5.642, 9.981, 20.007], [7.916, 7.192, 14.92], [0.465, 6.189, 19.324], [6.464, 1.127, 16.086], [5.87, 5.305, 17.74], [5.429, 4.311, 15.874], [3.313, 4.529, 14.379], [1.412, 3.329, 13.055], [10.395, 3.353, 14.136], [1.095, 1.036, 16.996], [0.946, 9.412, 12.763], [10.019, 7.531, 12.66], [1.907, 1.017, 11.971], [10.343, 9.376, 16.94], [9.706, 0.711, 18.617], [3.33, 2.696, 13.644], [3.004, 7.976, 16.698], [2.546, 1.95, 15.149], [3.938, 3.741, 17.012]]}, "structure_after_r2SCAN": {"cell_angstrom": [10.5, 10.5, 30.0], "elements": "O O O O Si O O Si Si Si O O Si O O O O Si Si O O O O O Si Si O Si O O O O O Si Si Si O Si Si Si Si O O O O O O Si O O O O O O O O O O Si Si Si O O Si O O Si O O O Si O O O O O Hf O O Hf O O O O Hf O O O O O O O Hf O Hf O Hf O O Hf O O Hf Hf Hf Hf O Hf Hf O O Hf O O Hf O O O O O O Hf Hf O Hf O O O O O Hf Hf Hf O O Hf O Hf O O Hf O O O O O O O O Te O Te O Te O O Te O La O O O La Te Te O O", "tags": "10110100000110001001000101100101011111111000110110010101111011101001000121111222212212211111221112221112111221121212212121112112121222221221122211111111111111111111111", "positions_angstrom": [[2.604, 6.692, 10.24], [8.428, 9.501, 7.436], [1.282, 2.464, 9.601], [1.529, 6.346, 13.012], [6.46, 1.243, 5.959], [9.656, 5.159, 13.282], [7.334, 5.438, 5.676], [0.918, 10.482, 6.474], [5.293, 10.36, 8.204], [8.407, 6.592, 6.135], [3.147, 2.494, 6.042], [4.548, 0.24, 16.879], [6.408, 7.976, 10.934], [2.041, 4.934, 6.013], [6.105, 4.55, 7.926], [6.341, 0.931, 7.552], [5.35, -0.011, 9.806], [0.314, 2.493, 8.286], [7.405, 8.448, 8.131], [2.776, 9.169, 9.531], [0.814, 1.424, 7.196], [8.409, 8.034, 5.304], [5.873, 8.886, 7.743], [4.872, 5.282, 10.104], [0.693, 5.272, 6.88], [6.452, 0.16, 10.983], [6.032, 1.43, 11.903], [3.574, 0.929, 6.088], [9.287, 2.164, 8.679], [5.173, 2.796, 9.838], [3.861, 0.274, 7.563], [4.915, 7.887, 10.351], [2.281, 0.068, 5.575], [1.198, 9.312, 9.238], [2.936, 6.002, 13.705], [0.053, 6.174, 12.327], [5.758, 4.052, 12.172], [1.093, 6.532, 9.699], [8.669, 1.927, 10.165], [0.46, 10.048, 15.81], [3.346, 8.103, 10.646], [7.872, 6.982, 7.627], [10.147, 10.115, 5.525], [5.003, 0.852, 5.289], [6.539, 9.308, 11.871], [0.422, 8.014, 9.804], [0.218, 3.897, 7.545], [6.144, 2.864, 11.158], [3.008, 8.623, 12.1], [9.927, 5.966, 6.109], [1.153, 6.205, 8.108], [6.577, 6.565, 11.73], [7.592, 0.254, 5.299], [3.204, 6.963, 14.964], [3.555, 4.084, 8.053], [7.865, 0.526, 10.271], [4.15, 6.06, 12.618], [7.654, 3.108, 10.618], [0.876, 1.445, 10.821], [6.264, 4.364, 6.294], [5.304, 5.524, 11.645], [0.53, 0.007, 10.086], [0.258, 5.628, 10.775], [4.898, 4.13, 8.967], [9.865, 1.912, 11.269], [6.743, 2.852, 5.845], [3.355, 4.049, 6.427], [1.886, 9.241, 15.464], [0.94, 9.397, 7.677], [4.732, 4.597, 5.739], [8.635, 9.6, 5.826], [7.46, 8.261, 9.74], [4.15, 9.109, 22.66], [0.354, 0.561, 20.22], [7.893, 8.334, 18.404], [2.724, 2.093, 18.625], [4.144, 3.798, 18.883], [6.919, 0.362, 24.42], [1.621, 9.107, 22.454], [0.379, 2.109, 24.042], [6.919, 7.365, 24.431], [8.628, 6.536, 16.445], [6.919, 3.858, 24.426], [4.476, 3.863, 24.468], [9.475, 4.058, 19.237], [4.476, 7.357, 24.471], [4.155, 2.111, 22.655], [5.858, 7.016, 19.415], [7.756, 0.302, 20.553], [8.133, 3.938, 20.867], [2.922, 3.781, 20.755], [2.496, 9.383, 18.479], [5.624, 2.11, 24.049], [9.398, 9.108, 22.663], [9.869, 7.444, 17.926], [6.219, 7.19, 15.712], [3.998, 0.292, 18.872], [4.477, 0.361, 24.471], [6.87, 5.618, 22.471], [5.623, 9.109, 24.052], [7.995, 5.484, 18.724], [2.371, 7.396, 20.765], [6.863, 2.242, 20.273], [0.374, 5.61, 24.045], [1.467, 2.184, 20.292], [1.531, 9.251, 20.279], [2.879, 0.413, 20.733], [3.036, 7.359, 22.94], [5.619, 5.61, 24.052], [5.26, 1.871, 19.189], [0.27, 3.769, 15.659], [8.283, 7.361, 22.953], [0.336, 2.849, 18.351], [6.869, 9.111, 22.467], [6.865, 5.623, 20.447], [4.153, 5.611, 22.652], [9.731, 3.863, 24.473], [6.248, 2.621, 16.428], [1.672, 7.362, 24.418], [2.918, 5.338, 18.747], [9.399, 5.613, 22.659], [1.706, 5.543, 20.259], [6.98, 8.891, 20.174], [7.376, 0.271, 17.006], [3.039, 3.86, 22.937], [5.63, 4.062, 20.268], [8.2, 2.459, 18.852], [1.626, 2.112, 22.454], [-0.15, -0.069, 14.4], [1.672, 3.856, 24.411], [6.726, 6.648, 17.624], [3.041, 0.36, 22.937], [8.287, 3.861, 22.952], [9.732, 0.361, 24.471], [9.402, 2.113, 22.659], [0.378, 9.107, 24.044], [-0.122, 8.635, 19.415], [8.289, 0.36, 22.949], [1.672, 0.357, 24.408], [1.207, 7.068, 16.997], [1.647, 2.603, 16.747], [1.623, 5.616, 22.458], [9.73, 7.358, 24.475], [6.874, 2.115, 22.465], [0.334, 3.857, 20.698], [8.003, 7.295, 20.937], [7.368, 4.808, 14.749], [4.644, 2.462, 14.465], [5.24, 9.6, 19.73], [7.752, 6.596, 14.714], [0.072, 5.84, 19.063], [6.043, 0.767, 15.857], [5.514, 4.944, 17.552], [5.108, 4.002, 15.689], [2.932, 4.48, 14.286], [1.028, 3.4, 12.894], [10.018, 3.399, 13.978], [0.742, 0.808, 16.798], [0.943, 9.299, 12.754], [9.88, 7.601, 12.447], [1.833, 1.039, 12.008], [9.999, 9.121, 16.721], [9.306, 0.383, 18.396], [2.944, 2.696, 13.41], [2.764, 7.955, 16.617], [2.104, 1.873, 14.852], [3.591, 3.438, 16.788]]}, "run_times": ["melt and quench of 2 cells with the learned potential PET-MAD, 64 runs (167 atoms): 2,096 to 5,328 s each on 4 vCPUs (AMD EPYC, Intel Xeon).", "r²SCAN relaxation, 128 runs (167 atoms): 142 to 1,165 s each on 16 vCPUs (AMD EPYC, Intel Xeon).", "HSE06 single point, 4 runs (167 atoms): 651 to 1,505 s each on 16 vCPUs (AMD EPYC, Intel Xeon)."]}